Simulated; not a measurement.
{"formula": "Hf4Ru3Rh", "space_group": "I4/mmm", "property": "Mössbauer parameters", "of": {"nucleus": "99Ru"}, "method": {"name": "r²SCAN", "program": "dft", "known_error": "In our tests its isomer shifts missed 11 measured ones by 0.06 mm/s on average, of a range of 1.9."}, "notes": ["The parameters are for atoms at rest. Velocities are for the γ ray of 89.4 keV. The coupling is eQVzz, for the excited level's tabulated quadrupole moment Q of +231 mb (Stone, IAEA, INDC(NDS)-0833, 2021). A site's number counts its element's sites in the structure's order.", "The isomer shift is against Ru metal, from the density at the nucleus by a straight line that is fitted to the measured shifts of 11 sites. Four of those are complex ions, which we calculated in salts of our own choice. We haven't compared this nucleus's calculated couplings with measured ones.", "Spin–orbit coupling is left out, which can move the gradients at and beside Hf. In our tests it moved some heavy elements' by next to nothing, and Bi's in Bi₂Se₃ by over half."], "values": {"sites": {"Ru1": {"isomer_shift_mm_per_s": -0.05, "quadrupole_coupling_mm_per_s": -0.24, "Vzz_1e21_V_per_m2": -3.05, "asymmetry": 0, "Vzz_axis": "along c"}, "Ru2": {"isomer_shift_mm_per_s": -0.1, "quadrupole_coupling_mm_per_s": 0.05, "Vzz_1e21_V_per_m2": 0.64, "asymmetry": 0, "Vzz_axis": "along c"}}, "mean_isomer_shift_mm_per_s": -0.09}, "structure": {"cell": {"a": 4.581, "c": 12.91}, "sites": [["Hf", "8g", 0, 0.5, 0.1254], ["Ru", "2a", 0, 0, 0], ["Ru", "4e", 0, 0, 0.2502], ["Rh", "2b", 0, 0, 0.5]], "relaxed_in": "r²SCAN", "starting_structure": "a guess, made by putting other elements into another crystal's structure, and relaxing or resizing it with learned potentials"}, "ground_state": {"method": "r²SCAN", "program": "dft", "energy_above_hull_meV_per_atom": 27, "magnetic_order": "none"}, "notes_on_the_results": {"notes": ["By Löwdin's projections, Ru1's d orbitals hold 7.46 electrons, and dxy + dx²−y² − (dxz + dyz)/2 − dz² is 0.00, with z along the axis of Vzz; Ru2's d orbitals hold 7.42 electrons, and dxy + dx²−y² − (dxz + dyz)/2 − dz² is −0.01, with z along the axis of Vzz. These counts move charge from anions to cations, so they compare only between sites with like neighbours, and to about 0.03 electron. A positive imbalance makes Vzz more positive, but uneven p orbitals, which aren't counted, often outweigh it."]}, "run_times": {"this_property": ["r²SCAN single point with electric field gradients (8 atoms, 3,087 k-points): 18 s on 16 vCPUs (AMD EPYC).", "r²SCAN single point with electric field gradients (8 atoms, 1,600 k-points): 33 s on 4 vCPUs (AMD EPYC).", "r²SCAN single point (8 atoms, 800 k-points): 25 s on 4 vCPUs (AMD EPYC).", "Together these used 8.7 vCPU-minutes."]}}